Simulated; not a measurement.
{"material": "amorphous SiO₂/largely crystalline HfO₂ with an oxide layer of 75% Ti and 25% Hg", "family": "dipole layers between amorphous silica and largely crystalline hafnia", "design": {"dopant": "Ti", "codopant": "Hg", "share": 25}, "added_cations_1e14_per_cm2": {"Hg": 1.81, "Ti": 5.44}, "method": "Learned potentials made this structure. NEP89 quenched the two films, and PET-MAD relaxed them, and then, with every mass set to 25 u, melted the middle of the stack at 5000 K, held it at 3200 K for 4.5 ps, cooled it to 1400 K in 9 ps and then to 100 K, and relaxed it. r²SCAN at 500 eV (PAW, Γ point, dipole correction) then relaxed it for up to 12 steps, towards 0.12 eV/Å. Atoms tagged 0 stayed where the potentials put them, and those tagged 2 moved as one body. The undoped stacks' and crystalline oxides' values were calculated beforehand in the DFT code, with the same PAW files. A threshold shift is the vacuum step of a blank, which is the same stack with a layer of HfO₂, less this stack's.", "check_against_measurements": "This method missed its check: for six elements, differences between mean shifts were 0.32 V off, where 0.25 was allowed and predicting no change gives 0.44. That supports a large change's direction, and not its size. The other quantities are unchecked. No measured shift was compared for Hg. Measured with Ti alone, in other stacks: about +0.25 V for 1 nm of its oxide (Maeng et al., Applied Physics Letters 96, 082905, 2010).", "limits": "There is no silicon channel, gate metal or fixed charge, and the layer was put at the interface by hand. The potentials have no explicit long-range electrostatics. PET-MAD's energies favour large dipoles more than r²SCAN's do, so it probably exaggerates differences between layers. The slab's free faces can set its gap. The melt's height is fixed by an assumed volume for each oxide, which the added thickness mostly repeats.", "note": "This is one small glass. Its step scatters from glass to glass by 0.6 to 1.2 V, depending on the layer, so only the mean of many is a prediction. A state's shares are as the DFT code divides it among the atoms, and another division would give other shares.", "zero_of_the_shifts": "The blank only adds HfO₂ to HfO₂, which should shift nothing, yet its vacuum step lies 0.26 ± 0.05 V from that of the stack with no layer, for an unknown cause. So the zero of these shifts is unsure by about that much, and those from the blank were mostly more negative than the measured ones.", "threshold_shift_of_all_cells_V": {"mean": -0.39, "standard_error": 0.068, "cells": 112, "mean_from_the_stack_with_no_layer": -0.12}, "r2SCAN": {"vacuum_step_hafnia_less_silica_eV": -1.282, "slab_gap_eV": 3.269, "highest_filled_state_shares": {"Si": 0.0, "O": 0.95, "Hf": 0.05, "Ti": 0.0, "Hg": 0.0}, "lowest_empty_state_shares": {"Si": 0.01, "O": 0.23, "Hf": 0.02, "Ti": 0.64, "Hg": 0.11}, "threshold_shift_V": -0.558, "largest_force_left_eV_per_angstrom": 0.094, "dopants": {"Hg": {"effective_coordination_number": 2.25, "oxygen_bond_angstrom": 2.081, "share_of_its_oxygens_on_Si": 0.0, "share_of_its_oxygens_on_Hf": 0.6}, "Ti": {"effective_coordination_number": 4.15, "oxygen_bond_angstrom": 1.849, "share_of_its_oxygens_on_Si": 0.38, "share_of_its_oxygens_on_Hf": 0.38}}, "Si_O_Si_bridges": 44, "oxygens_on_one_Si": 8, "O_O_bonds": 0}, "structure_from_the_learned_potentials": {"cell_angstrom": [10.5, 10.5, 29.0], "elements": "Si O O O O Si Si O O O Si O Si O O Si Si O Si Si O O O O O O O Si O O Si O O O O O O O Si O Si Si O O Si O Si O O O O Si O O O O Si O O O Si O O Si O O Si O O Si Si Si O O O O Hf O O Hf Hf O O O O O Hf O O O O O Hf O O O Hf O O O O O O Hf O O Hf Hf Hf O O O O O Hf O O Hf Hf Hf O O Hf O O Hf O O O O Hf Hf O O Hf O Hf O Hf Hf O Hf Hf O O O O O O O O O O O O Ti Ti Ti Ti O O Ti O Hg Ti Hg", "tags": "1111101001001000110101010100110100111100100110101001001000011110010110111121112112111211121211222122111121221212211111122222212121221122221222221111111111111111111111", "positions_angstrom": [[7.436, 3.609, 12.139], [3.909, 8.534, 15.058], [3.235, 7.748, 12.675], [2.166, 6.487, 14.866], [7.778, 4.95, 13.044], [1.683, 9.349, 5.907], [9.225, 6.77, 9.612], [3.358, 4.165, 8.503], [4.925, 0.256, 5.665], [8.445, 8.035, 10.218], [9.61, 0.079, 6.091], [5.833, 0.377, 8.131], [2.228, 2.438, 11.474], [0.012, 7.313, 8.783], [5.95, 8.423, 5.335], [5.747, 9.278, 8.401], [8.281, 2.025, 10.009], [0.962, 3.513, 11.612], [7.364, 8.308, 6.179], [4.573, 3.814, 12.825], [2.105, 6.207, 7.75], [9.691, 5.751, 10.822], [8.967, 1.576, 5.913], [9.113, 10.018, 14.442], [4.511, 8.769, 7.456], [5.89, 8.894, 9.988], [7.072, 8.589, 7.763], [4.584, 9.181, 5.862], [9.618, 1.221, 10.483], [1.456, 1.076, 11.876], [1.116, 0.447, 8.212], [5.839, 3.598, 11.837], [8.209, 4.13, 6.604], [3.106, 8.949, 5.184], [7.537, 9.741, 11.993], [1.493, 6.029, 12.003], [6.973, 1.251, 10.64], [1.299, 8.806, 14.188], [8.014, 2.541, 6.835], [8.266, 6.064, 8.504], [7.12, 8.497, 11.021], [0.682, 6.831, 7.379], [0.907, 7.991, 6.3], [10.357, 9.52, 11.861], [2.643, 7.894, 14.204], [1.533, 2.036, 8.197], [7.022, 0.79, 12.233], [8.243, 2.182, 8.407], [1.274, 4.929, 9.625], [2.145, 10.183, 7.219], [6.48, 2.259, 6.428], [0.348, 0.276, 10.996], [10.131, 0.107, 7.649], [10.202, 5.732, 6.723], [5.165, 3.714, 14.326], [7.892, 6.78, 6.01], [8.597, 5.654, 6.954], [3.987, 2.076, 7.237], [8.492, 9.428, 5.772], [6.759, 7.217, 11.969], [0.63, 5.019, 11.076], [3.419, 6.377, 10.218], [8.236, 3.509, 10.717], [5.31, 1.259, 6.869], [0.48, 10.253, 5.213], [3.099, 2.252, 10.084], [3.064, 2.584, 8.435], [1.167, 10.302, 9.68], [4.018, 5.299, 12.543], [2.675, 5.5, 9.07], [3.073, 6.381, 11.837], [7.566, 6.618, 13.27], [2.114, 0.304, 18.306], [5.394, 5.361, 18.223], [1.942, 9.276, 22.002], [5.382, 0.115, 18.223], [7.123, 9.425, 18.234], [3.432, 3.945, 16.471], [8.94, 9.276, 22.001], [3.678, 9.447, 18.579], [1.934, 6.885, 19.696], [3.692, 8.95, 23.815], [1.95, 8.329, 18.118], [0.321, 5.421, 20.067], [0.096, 0.154, 20.015], [1.937, 1.304, 21.801], [0.053, 4.153, 18.464], [7.08, 7.965, 19.696], [3.66, 5.414, 20.174], [5.441, 4.024, 22.001], [8.718, 0.345, 17.883], [8.942, 4.028, 22.004], [5.41, 6.766, 19.651], [5.426, 2.945, 18.093], [3.69, 1.257, 23.755], [0.19, 6.509, 23.766], [3.692, 10.389, 22.284], [7.043, 4.508, 16.388], [7.191, 6.508, 23.76], [1.942, 4.028, 21.999], [2.267, 5.719, 18.037], [0.199, 7.948, 19.894], [3.756, 0.12, 20.213], [5.462, 1.529, 19.676], [0.194, 3.698, 23.814], [7.227, 0.122, 20.043], [5.44, 7.804, 23.391], [0.19, 10.391, 22.285], [7.191, 4.19, 18.506], [7.19, 3.698, 23.816], [1.868, 3.15, 18.38], [0.19, 8.952, 23.814], [8.938, 1.304, 21.804], [3.72, 2.614, 20.013], [3.704, 4.059, 18.61], [5.284, 8.054, 17.799], [8.974, 8.36, 18.094], [8.868, 1.538, 19.624], [8.917, 6.933, 19.655], [8.94, 7.804, 23.392], [8.942, 6.555, 21.807], [3.692, 6.508, 23.763], [5.44, 2.552, 23.39], [5.438, 1.303, 21.804], [0.19, 1.258, 23.757], [1.871, 1.647, 19.752], [7.189, 8.949, 23.815], [0.057, 2.667, 19.96], [5.438, 6.551, 21.807], [8.897, 5.505, 18.287], [8.941, 2.553, 23.39], [1.94, 7.805, 23.395], [7.177, 2.687, 19.939], [3.732, 7.956, 19.942], [0.191, 5.143, 22.292], [5.442, 9.274, 21.999], [3.692, 5.142, 22.29], [7.192, 1.257, 23.762], [0.234, 9.457, 18.354], [7.191, 5.14, 22.289], [1.94, 6.555, 21.81], [1.941, 2.553, 23.387], [7.192, 10.391, 22.288], [3.691, 3.699, 23.815], [9.048, 7.289, 13.414], [3.347, 2.786, 12.598], [9.986, 2.135, 15.247], [6.678, 7.008, 14.568], [7.137, 5.456, 20.155], [6.493, 9.374, 16.039], [8.902, 2.999, 18.101], [7.806, 2.153, 12.862], [7.283, 1.376, 15.734], [4.631, 6.102, 15.842], [0.509, 4.607, 16.434], [5.22, 4.439, 15.981], [10.05, 8.842, 13.51], [2.124, 5.286, 16.243], [9.141, 0.72, 15.86], [4.17, 0.946, 15.64], [5.833, 0.574, 13.307], [5.444, 7.768, 15.752], [0.323, 10.367, 16.465], [2.194, 0.501, 15.799], [5.833, 0.477, 15.177], [8.66, 3.677, 15.418]]}, "structure_after_r2SCAN": {"cell_angstrom": [10.5, 10.5, 29.0], "elements": "Si O O O O Si Si O O O Si O Si O O Si Si O Si Si O O O O O O O Si O O Si O O O O O O O Si O Si Si O O Si O Si O O O O Si O O O O Si O O O Si O O Si O O Si O O Si Si Si O O O O Hf O O Hf Hf O O O O O Hf O O O O O Hf O O O Hf O O O O O O Hf O O Hf Hf Hf O O O O O Hf O O Hf Hf Hf O O Hf O O Hf O O O O Hf Hf O O Hf O Hf O Hf Hf O Hf Hf O O O O O O O O O O O O Ti Ti Ti Ti O O Ti O Hg Ti Hg", "tags": "1111101001001000110101010100110100111100100110101001001000011110010110111121112112111211121211222122111121221212211111122222212121221122221222221111111111111111111111", "positions_angstrom": [[7.348, 3.566, 12.093], [3.76, 8.484, 15.101], [3.178, 7.721, 12.695], [2.028, 6.428, 14.822], [7.678, 4.905, 12.992], [1.683, 9.349, 5.907], [9.221, 6.769, 9.607], [3.358, 4.165, 8.503], [4.925, 0.256, 5.665], [8.428, 8.025, 10.214], [9.61, 0.079, 6.091], [5.833, 0.377, 8.131], [2.175, 2.41, 11.456], [0.012, 7.313, 8.783], [5.95, 8.423, 5.335], [5.747, 9.278, 8.401], [8.264, 1.989, 10.0], [0.899, 3.473, 11.573], [7.364, 8.308, 6.179], [4.524, 3.784, 12.772], [2.105, 6.207, 7.75], [9.675, 5.727, 10.797], [8.967, 1.576, 5.913], [8.984, 9.916, 14.372], [4.511, 8.769, 7.456], [5.863, 8.88, 9.979], [7.072, 8.589, 7.763], [4.584, 9.181, 5.862], [9.602, 1.196, 10.475], [1.42, 1.045, 11.877], [1.116, 0.447, 8.212], [5.758, 3.551, 11.747], [8.209, 4.13, 6.604], [3.106, 8.949, 5.184], [7.503, 9.706, 11.979], [1.472, 5.982, 11.992], [6.952, 1.201, 10.599], [1.193, 8.763, 14.162], [8.014, 2.541, 6.835], [8.266, 6.064, 8.504], [7.091, 8.468, 11.002], [0.682, 6.831, 7.379], [0.907, 7.991, 6.3], [10.316, 9.479, 11.818], [2.53, 7.842, 14.202], [1.533, 2.036, 8.197], [6.954, 0.744, 12.192], [8.243, 2.182, 8.407], [1.276, 4.913, 9.615], [2.145, 10.183, 7.219], [6.48, 2.259, 6.428], [0.327, 0.244, 10.982], [10.131, 0.107, 7.649], [10.202, 5.732, 6.723], [5.139, 3.634, 14.254], [7.892, 6.78, 6.01], [8.597, 5.654, 6.954], [3.987, 2.076, 7.237], [8.492, 9.428, 5.772], [6.693, 7.18, 11.919], [0.604, 4.989, 11.054], [3.397, 6.384, 10.223], [8.196, 3.469, 10.706], [5.31, 1.259, 6.869], [0.48, 10.253, 5.213], [3.08, 2.241, 10.082], [3.064, 2.584, 8.435], [1.17, 10.292, 9.673], [3.999, 5.285, 12.529], [2.675, 5.5, 9.07], [3.042, 6.367, 11.836], [7.488, 6.564, 13.217], [2.013, 0.165, 18.168], [5.267, 5.218, 18.074], [1.817, 9.133, 21.874], [5.262, -0.036, 18.111], [7.022, 9.289, 18.13], [3.332, 3.846, 16.352], [8.815, 9.133, 21.872], [3.553, 9.302, 18.44], [1.805, 6.752, 19.573], [3.567, 8.807, 23.686], [1.813, 8.189, 17.993], [0.209, 5.284, 19.943], [-0.012, 0.011, 19.885], [1.813, 1.16, 21.672], [-0.067, 4.005, 18.351], [6.957, 7.817, 19.571], [3.544, 5.273, 20.045], [5.316, 3.881, 21.872], [8.607, 0.191, 17.78], [8.817, 3.885, 21.875], [5.286, 6.617, 19.522], [5.307, 2.8, 18.001], [3.566, 1.114, 23.626], [0.065, 6.366, 23.637], [3.568, 10.246, 22.156], [6.951, 4.4, 16.299], [7.066, 6.365, 23.632], [1.817, 3.884, 21.87], [2.15, 5.581, 17.922], [0.069, 7.815, 19.771], [3.622, -0.028, 20.079], [5.336, 1.383, 19.556], [0.069, 3.555, 23.685], [7.11, -0.026, 19.921], [5.316, 7.66, 23.262], [0.065, 10.248, 22.156], [7.073, 4.033, 18.398], [7.065, 3.555, 23.687], [1.752, 3.0, 18.257], [0.065, 8.808, 23.685], [8.814, 1.161, 21.675], [3.596, 2.47, 19.898], [3.577, 3.912, 18.493], [5.184, 7.898, 17.679], [8.854, 8.199, 17.96], [8.755, 1.397, 19.507], [8.796, 6.79, 19.53], [8.815, 7.661, 23.263], [8.817, 6.412, 21.678], [3.568, 6.364, 23.634], [5.316, 2.409, 23.262], [5.314, 1.16, 21.676], [0.066, 1.114, 23.628], [1.757, 1.496, 19.622], [7.064, 8.806, 23.686], [-0.061, 2.528, 19.841], [5.314, 6.408, 21.678], [8.78, 5.348, 18.186], [8.816, 2.409, 23.261], [1.815, 7.662, 23.266], [7.065, 2.537, 19.825], [3.613, 7.814, 19.799], [0.066, 5.0, 22.163], [5.317, 9.131, 21.87], [3.567, 4.998, 22.161], [7.067, 1.114, 23.633], [0.101, 9.314, 18.225], [7.067, 4.997, 22.16], [1.815, 6.412, 21.681], [1.816, 2.41, 23.258], [7.067, 10.248, 22.159], [3.566, 3.556, 23.686], [8.98, 7.216, 13.34], [3.274, 2.782, 12.585], [9.873, 2.018, 15.071], [6.611, 6.942, 14.518], [6.999, 5.309, 20.026], [6.381, 9.291, 15.951], [8.787, 2.839, 17.968], [7.699, 2.118, 12.833], [7.172, 1.282, 15.679], [4.516, 6.021, 15.698], [0.38, 4.455, 16.326], [5.124, 4.381, 15.903], [9.965, 8.772, 13.447], [1.987, 5.152, 16.135], [9.04, 0.631, 15.765], [4.071, 0.883, 15.563], [5.737, 0.512, 13.228], [5.338, 7.688, 15.688], [0.21, 10.319, 16.376], [2.087, 0.456, 15.699], [5.726, 0.399, 15.099], [8.548, 3.554, 15.323]]}, "run_times": ["melt and quench of 2 cells with the learned potential PET-MAD, 64 runs (166 atoms): 3,304 to 5,383 s each on 4 vCPUs (AMD EPYC, Intel Xeon).", "r²SCAN relaxation, 123 runs (166 atoms): 114 to 1,283 s each on 16 vCPUs (AMD EPYC, Intel Xeon).", "HSE06 single point, 4 runs (166 atoms): 434 to 530 s each on 16 vCPUs (AMD EPYC)."]}